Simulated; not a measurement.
{"formula": "Co2MnSi", "space_group": "P4/mmm", "property": "optical response and colour of a metal", "method": {"name": "r²SCAN", "program": "dft", "known_error": "In our tests on 21 metals, its reflectance near 633 nm missed the measured one by 4 percentage points in the median, but by 19 to 28 in copper, TiN and AuAl₂, and in an earlier test by 38 in VN."}, "notes": ["The spectrum is that of independent particles, without local fields or spin–orbit coupling. The free electrons' damping isn't calculated, but taken as 0.1 eV. The transitions between bands are smeared by 0.1 eV, and their lifetimes, which would smooth peaks and dips, are left out.", "A reflectance is a flat surface's at normal incidence, and the colour is that of its mirror reflection in daylight. They and ε are means over polarisations. The film is free-standing and has that mean ε, and the sunlight is AM1.5G. The sphere is far smaller than the wavelength, and a value for a range is a mean over photon energy. The dip is the lowest clear local minimum from 390 to 750 nm, and its place is only rough.", "These are the figures of the magnetic order that is given, and can change much with that order. The plasma energy and colour can be far off if the moments are false.", "The lowest plasmon is taken as the first energy at which ε₁ rises through zero with an ε₂ under 2, or under 5 if that zero is sharp. The strongest peak of energy loss can lie far higher. Over 8 eV ε₁ often grazes zero, so the plasmon can be many eV wide, and another zero could have counted. Its energy hasn't been tested against measurement.", "The remaining notes are on the crystal's structure and ground state.", "r²SCAN puts the magnetic metals Cr, Fe and Co too low in energy beside many of their compounds, so one that has been made can seem unstable, most of all where that element is among its competing phases.", "r²SCAN can give a metal moments that are too large, or that the real one lacks, and can choose the wrong order."], "values": {"unscreened_plasma_energy_of_free_electrons_eV": 3.9, "least_unscreened_plasma_energy_over_polarisations_eV": 3.82, "polarisation_of_plasmon_and_onset": "none, as they are those of the mean ε", "lowest_plasmon_eV": 19.58, "interband_onset_eV": null, "reflectance_percent": {"450 nm": 51, "550 nm": 47, "633 nm": 44, "650 nm": 43}, "permittivity_at_633_nm": {"ε1": 12, "ε2": 15}, "dip_in_reflectance": {"wavelength_nm": 740, "reflectance_percent": 41}, "interband_ε2": {"0.5 eV": 28, "0.75 eV": 26, "1 eV": 24, "1.25 eV": 18, "1.5 eV": 14, "2 eV": 15, "3 eV": 24, "5 eV": 8.5}, "colour_CIELAB": {"L*": 74, "a*": 0, "b*": -4, "C*": 4}, "sunlight_absorbed_by_an_opaque_piece_percent": 50, "daylight_through_a_10_nm_film_percent": 24, "width_of_hyperbolic_range_eV": 0.0, "absorption_of_a_small_sphere_in_water_um2_per_um3": {"400 to 700 nm": 8.5, "700 to 1350 nm": 6.3}, "mean_interband_ε2_from_800_to_2500_nm": 22}, "structure": {"cell": {"a": 3.9, "c": 2.881}, "sites": [["Co", "2e", 0, 0.5, 0.5], ["Mn", "1a", 0, 0, 0], ["Si", "1c", 0.5, 0.5, 0]], "relaxed_in": "r²SCAN", "starting_structure": "a calculated one from the Open Quantum Materials Database"}, "ground_state": {"method": "r²SCAN", "program": "dft", "energy_above_hull_meV_per_atom": 77, "magnetic_order": "ferromagnetic"}, "notes_on_the_results": {"notes": ["The free electrons' plasma energy is 3.90 eV (3.9 across c and 3.8 along c). The mean ε₁ first rises through zero at 0.79 eV, but with an ε₂ of 30 that is too damped to count as a plasmon. The lowest zero that is sharp, or has little loss, is the plasmon at 19.58 eV.", "Up to 8 eV, the mean ε₂ of the transitions between bands has a local peak of 24 at 3.0 eV. It is already over 1 at 0.3 eV, the lowest energy that is looked at, so no onset is given. A clear window, in which it stays under 1 just above the plasmon, is looked for only where the plasmon lies under 5 eV.", "At 633 nm, by axis, ε is 13 + 11i across c and 12 + 23i along c. Depending on the polarisation, it reflects 40% across c and 51% along c, a contrast of 12 points by the unrounded values.", "Between 0.5 and 5 eV, a small sphere of it in water absorbs with its most prominent peak at 1.56 eV, where its cross-section for each volume is 8.1 μm² per μm³ and ε is 4.2 + 13i for the polarisation that absorbs most. By 5 eV that cross-section has risen further, to 51. The sphere's plasmon needs ε₁ near −3.5 and a small ε₂.", "From 5.92 eV to 6.58 eV, ε₁ is negative for one polarisation and positive for another, and that is the widest of several such stretches. But to count as hyperbolic it has to be larger in size than ε₂ in both, and no such range is 0.05 eV wide. Within that stretch it comes nearest at 6.32 eV, where ε is −1.3 + 7.9i across c and 1.4 + 9.0i along c.", "The remaining notes are on the crystal's structure and ground state.", "The crystal lies 77 meV per atom above another structure of this formula, one from the Materials Project in space group Fm-3m."]}, "run_times": {"this_property": ["r²SCAN single point with independent-particle optics (4 atoms, 4,608 k-points, 31 empty bands, spin-polarised): 16 min on 4 vCPUs (AMD EPYC)."]}}